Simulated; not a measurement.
{"material": "amorphous TiO₂ on InP", "family": "amorphous insulators on silicon, germanium and other cubic channels", "design": {"channel": "InP", "host": "Ti", "guest": null, "share": 0.1, "nitrogen": 0}, "what": "one periodic stack of amorphous TiO₂ and InP(001), with two interfaces", "formula": "In48Ti48O108P40", "method": "A stack is periodic, with two abrupt interfaces on InP(001), and has no native oxide, interlayer, hydrogen or fixed charge. Both of the channel's faces end in In. The insulator has just enough extra anions to take the electrons of the faces' cut bonds. The insulator was melted and quenched between the faces by the learned potential PET-MAD, with every mass set to 25 u, under restraints that keep the channel whole, its back bonds free of anions, the anions apart and the film unpolarised. Then r²SCAN relaxed it for up to about eight steps at one k-point, with the channel's inner planes held, and lined up the two sides by the potentials at their atoms. The insulator's edges are medians over 6 cells of the glass alone, which PET-MAD quenched and r²SCAN relaxed. They are from PBE0 with 1/ε∞ of exact exchange, in one snapshot of PET-MAD's zero-point and 300 K vibrations. The channel's edges are HSE06's at r²SCAN's lattice, with the valence edge raised as spin–orbit coupling raises r²SCAN's. The code is our DFT code, but for the channel's lattice and spin–orbit shift and the glass's ε∞, which are VASP's.", "check_against_measurements": {"summary": "This method failed its check, against internal photoemission from one group on 12 channels and photoemission from seven groups on silicon. Between channels, a change in the insulator's conduction edge over the channel's valence edge was 0.68 eV off (root mean square), where 0.5 was allowed and predicting no change gives 0.70. A change of insulator was 0.69 eV off for electrons, against 0.64, and 0.87 for holes, against 0.92. Without silica, both were about twice as far off as predicting no change. Against internal photoemission, the conduction edges of insulators other than silica lay 0.5 eV too low on silicon, on average, and 0.5 eV too high on germanium. Barriers for holes were 0.7 eV too high on average, and Al₂O₃'s and HfO₂'s on silicon 0.9 to 2.3 eV too high. Nine of the alloy channels weren't compared, SiGe among them. The channel's gap, which the barrier for electrons subtracts, is unchecked, as are the density, the permittivity and the bonds.", "properties": {}}, "caveats": ["The potential feels no long-range field, and it sets where the ions near the interface end up, and so the interface's dipole. Melting eight pairs again in r²SCAN moved their mean barriers by up to 0.7 eV, and the standard errors leave that out.", "A stack has a gap if r²SCAN gives it over 0.3 eV at its one k-point. The others are averaged in, and the mean is unsound if they are the majority.", "By our own rule, a cell is partly crystallised if its cations' strongest Bragg peak is over half a perfect crystal's. Glassy ones have 0.15 to 0.4 of it, and some lie between.", "The hybrid's gaps of these glasses can miss those of real films by about 2 eV either way. Silica's is 9.9 eV against a measured 8.9 (Afanas'ev and Stesmans, 2000)."], "this_stack": {"electron_barrier_ev": 1.049, "hole_barrier_ev": 2.283, "r2scan_gap_at_one_k_point_ev": 1.58}, "mean_of_all_stacks": {"electron_barrier_ev": 1.277, "hole_barrier_ev": 2.055, "percent_with_a_gap": 100.0}, "partly_crystallised": false, "strongest_bragg_peak_of_the_cations": 0.258, "mean_atom_of_the_channel_faces": {"bonds_to_insulator_anions": 2.688, "bonds_to_insulator_cations": 0.312, "bonds_along_the_face": 0.0, "share_with_under_four_bonds": 0.0}, "largest_force_left_ev_angstrom": 0.344, "quench_ps": 14.1, "structure_from_learned_potential": {"lattice_angstrom": [[11.81, 0.0, 0.0], [0.0, 11.81, 0.0], [0.0, 0.0, 31.252]], "sites_fractional": [["In", 0.0387, 0.0161, 0.4933], ["In", 0.2505, 0.2414, 0.4727], ["In", 0.9866, 0.4977, 0.4717], ["In", 0.2654, 0.7477, 0.4661], ["In", 0.4839, 0.0121, 0.4557], ["In", 0.7632, 0.2565, 0.4779], ["In", 0.5227, 0.4801, 0.472], ["In", 0.7425, 0.7538, 0.4697], ["P", 0.1254, 0.3764, 0.429], ["P", 0.3647, 0.1434, 0.4155], ["P", 0.1241, 0.8844, 0.4299], ["P", 0.3866, 0.6092, 0.4247], ["P", 0.6479, 0.3722, 0.4224], ["P", 0.8888, 0.1185, 0.4351], ["P", 0.6276, 0.8846, 0.4223], ["P", 0.875, 0.6317, 0.425], ["In", 0.9985, 0.2471, 0.3812], ["In", 0.2431, 0.9961, 0.3772], ["In", 0.005, 0.7583, 0.3802], ["In", 0.2492, 0.4986, 0.3785], ["In", 0.5098, 0.2614, 0.3761], ["In", 0.7621, 0.0101, 0.3795], ["In", 0.5001, 0.7478, 0.3781], ["In", 0.7579, 0.5071, 0.3762], ["P", 0.125, 0.125, 0.3306], ["P", 0.375, 0.375, 0.3306], ["P", 0.125, 0.625, 0.3306], ["P", 0.375, 0.875, 0.3306], ["P", 0.625, 0.125, 0.3306], ["P", 0.875, 0.375, 0.3306], ["P", 0.625, 0.625, 0.3306], ["P", 0.875, 0.875, 0.3306], ["In", 0.0, 0.0, 0.2834], ["In", 0.25, 0.25, 0.2834], ["In", 0.0, 0.5, 0.2834], ["In", 0.25, 0.75, 0.2834], ["In", 0.5, 0.0, 0.2834], ["In", 0.75, 0.25, 0.2834], ["In", 0.5, 0.5, 0.2834], ["In", 0.75, 0.75, 0.2834], ["P", 0.125, 0.375, 0.2362], ["P", 0.375, 0.125, 0.2362], ["P", 0.125, 0.875, 0.2362], ["P", 0.375, 0.625, 0.2362], ["P", 0.625, 0.375, 0.2362], ["P", 0.875, 0.125, 0.2362], ["P", 0.625, 0.875, 0.2362], ["P", 0.875, 0.625, 0.2362], ["In", 0.0, 0.25, 0.1889], ["In", 0.25, 0.0, 0.1889], ["In", 0.0, 0.75, 0.1889], ["In", 0.25, 0.5, 0.1889], ["In", 0.5, 0.25, 0.1889], ["In", 0.75, 0.0, 0.1889], ["In", 0.5, 0.75, 0.1889], ["In", 0.75, 0.5, 0.1889], ["P", 0.125, 0.125, 0.1417], ["P", 0.375, 0.375, 0.1417], ["P", 0.125, 0.625, 0.1417], ["P", 0.375, 0.875, 0.1417], ["P", 0.625, 0.125, 0.1417], ["P", 0.875, 0.375, 0.1417], ["P", 0.625, 0.625, 0.1417], ["P", 0.875, 0.875, 0.1417], ["In", 0.0068, 0.9955, 0.0936], ["In", 0.2491, 0.2544, 0.0938], ["In", 0.9927, 0.5012, 0.0917], ["In", 0.2486, 0.7506, 0.0931], ["In", 0.5018, 0.9965, 0.0968], ["In", 0.7527, 0.2552, 0.0913], ["In", 0.5012, 0.4952, 0.0898], ["In", 0.7497, 0.7483, 0.095], ["P", 0.1193, 0.3693, 0.0431], ["P", 0.3888, 0.1314, 0.0512], ["P", 0.1283, 0.8746, 0.0431], ["P", 0.3672, 0.6242, 0.0436], ["P", 0.6289, 0.3701, 0.0383], ["P", 0.886, 0.1243, 0.0459], ["P", 0.6132, 0.8636, 0.0497], ["P", 0.8576, 0.6196, 0.0461], ["In", 0.0305, 0.2143, 0.9938], ["In", 0.2875, 0.9944, 0.0035], ["In", 0.9781, 0.7548, 0.0018], ["In", 0.2106, 0.5274, 0.9983], ["In", 0.5394, 0.1968, 0.9951], ["In", 0.7478, 0.9897, 0.0105], ["In", 0.5011, 0.7363, 0.993], ["In", 0.7219, 0.5183, 0.9847], ["O", 0.6353, 0.1752, 0.7819], ["O", 0.6192, 0.1931, 0.6944], ["O", 0.6525, 0.3412, 0.6317], ["O", 0.0696, 0.1582, 0.5899], ["Ti", 0.5731, 0.9901, 0.8355], ["Ti", 0.9624, 0.0416, 0.7702], ["Ti", 0.4229, 0.1762, 0.9044], ["O", 0.5829, 0.5098, 0.6634], ["Ti", 0.6562, 0.6904, 0.8186], ["O", 0.4076, 0.446, 0.7064], ["O", 0.9002, 0.048, 0.5409], ["O", 0.8567, 0.1224, 0.9156], ["O", 0.4613, 0.9042, 0.8636], ["O", 0.4937, 0.2913, 0.9386], ["O", 0.8189, 0.3314, 0.7734], ["O", 0.3606, 0.9015, 0.4798], ["O", 0.1119, 0.2918, 0.8482], ["O", 0.8855, 0.5149, 0.6103], ["O", 0.7064, 0.0907, 0.8497], ["O", 0.4692, 0.058, 0.5218], ["O", 0.8432, 0.8665, 0.9795], ["O", 0.4334, 0.2727, 0.6653], ["Ti", 0.8853, 0.6554, 0.6313], ["Ti", 0.7741, 0.7931, 0.9312], ["O", 0.786, 0.5198, 0.716], ["O", 0.034, 0.7119, 0.837], ["Ti", 0.4086, 0.9001, 0.5366], ["O", 0.171, 0.6943, 0.5856], ["O", 0.3961, 0.5091, 0.6165], ["Ti", 0.4787, 0.9282, 0.9261], ["O", 0.9025, 0.7066, 0.9314], ["O", 0.5727, 0.6421, 0.5912], ["Ti", 0.9696, 0.5597, 0.9303], ["O", 0.9635, 0.5582, 0.7745], ["O", 0.0141, 0.3973, 0.7012], ["O", 0.0844, 0.4716, 0.9091], ["O", 0.659, 0.3561, 0.8269], ["O", 0.3127, 0.1182, 0.6082], ["O", 0.946, 0.7529, 0.5936], ["Ti", 0.3342, 0.3142, 0.7217], ["O", 0.7045, 0.4611, 0.5632], ["Ti", 0.4976, 0.2174, 0.5331], ["O", 0.665, 0.214, 0.5334], ["Ti", 0.4398, 0.4408, 0.9364], ["O", 0.3874, 0.8747, 0.973], ["O", 0.6091, 0.6532, 0.492], ["O", 0.1584, 0.1368, 0.5133], ["O", 0.1441, 0.9112, 0.6429], ["O", 0.0649, 0.9002, 0.5468], ["O", 0.5208, 0.6497, 0.8391], ["O", 0.4479, 0.4281, 0.7981], ["Ti", 0.422, 0.5688, 0.6696], ["O", 0.5179, 0.5421, 0.9662], ["O", 0.7479, 0.8694, 0.5851], ["Ti", 0.7235, 0.4489, 0.7668], ["O", 0.3349, 0.6357, 0.7846], ["O", 0.7843, 0.9158, 0.8949], ["O", 0.4925, 0.2925, 0.4853], ["Ti", 0.9187, 0.1236, 0.5905], ["O", 0.4632, 0.0303, 0.7997], ["O", 0.6821, 0.485, 0.9112], ["O", 0.634, 0.8546, 0.8084], ["O", 0.2794, 0.2522, 0.9075], ["O", 0.9981, 0.9714, 0.7187], ["O", 0.0535, 0.2438, 0.9277], ["Ti", 0.5027, 0.8859, 0.6983], ["Ti", 0.5677, 0.349, 0.6834], ["O", 0.6214, 0.9085, 0.9436], ["O", 0.8381, 0.3039, 0.8661], ["Ti", 0.5235, 0.2932, 0.8033], ["O", 0.2257, 0.3354, 0.5992], ["O", 0.2642, 0.4804, 0.8518], ["O", 0.0539, 0.1809, 0.7564], ["Ti", 0.7416, 0.8693, 0.7633], ["Ti", 0.9568, 0.1869, 0.882], ["O", 0.5494, 0.064, 0.8939], ["O", 0.7511, 0.546, 0.8182], ["O", 0.9673, 0.6416, 0.6816], ["Ti", 0.0748, 0.2565, 0.7027], ["O", 0.0263, 0.9419, 0.8042], ["O", 0.5493, 0.1353, 0.6007], ["Ti", 0.3913, 0.5435, 0.8266], ["Ti", 0.339, 0.4096, 0.572], ["O", 0.6974, 0.706, 0.8777], ["O", 0.9335, 0.9775, 0.6195], ["O", 0.5186, 0.7022, 0.6884], ["O", 0.7306, 0.7829, 0.7161], ["O", 0.8573, 0.3929, 0.5004], ["O", 0.8565, 0.8286, 0.5099], ["O", 0.3695, 0.7304, 0.5249], ["Ti", 0.2901, 0.721, 0.7394], ["O", 0.2317, 0.3336, 0.7663], ["O", 0.9136, 0.149, 0.8198], ["O", 0.0101, 0.1564, 0.668], ["Ti", 0.1573, 0.8473, 0.5891], ["Ti", 0.6348, 0.7922, 0.6077], ["O", 0.68, 0.1123, 0.9685], ["O", 0.6072, 0.9568, 0.7339], ["O", 0.8135, 0.0024, 0.7655], ["Ti", 0.03, 0.9983, 0.6633], ["Ti", 0.1365, 0.5919, 0.5437], ["O", 0.8802, 0.4695, 0.959], ["O", 0.0684, 0.0722, 0.8794], ["Ti", 0.9438, 0.5268, 0.7176], ["O", 0.1463, 0.7649, 0.754], ["O", 0.8568, 0.2801, 0.579], ["Ti", 0.5562, 0.1137, 0.735], ["O", 0.3256, 0.265, 0.5344], ["Ti", 0.5079, 0.6709, 0.5367], ["O", 0.2955, 0.9063, 0.5737], ["Ti", 0.331, 0.9904, 0.8332], ["Ti", 0.5795, 0.4723, 0.5952], ["Ti", 0.2118, 0.194, 0.5741], ["O", 0.4585, 0.2329, 0.8493], ["O", 0.1271, 0.6534, 0.4918], ["O", 0.899, 0.5412, 0.8715], ["O", 0.8173, 0.7506, 0.797], ["O", 0.7741, 0.1189, 0.619], ["Ti", 0.7737, 0.2214, 0.816], ["O", 0.252, 0.4939, 0.5366], ["O", 0.6304, 0.6199, 0.7603], ["Ti", 0.439, 0.1316, 0.6402], ["O", 0.439, 0.2254, 0.7512], ["Ti", 0.6606, 0.6477, 0.7032], ["O", 0.4622, 0.5082, 0.8861], ["O", 0.5528, 0.8814, 0.6422], ["O", 0.4931, 0.3393, 0.5764], ["O", 0.2881, 0.4507, 0.945], ["Ti", 0.717, 0.0477, 0.9102], ["O", 0.0031, 0.5066, 0.5402], ["O", 0.3081, 0.0477, 0.8888], ["O", 0.4781, 0.5132, 0.5362], ["Ti", 0.9103, 0.6338, 0.8203], ["O", 0.426, 0.0821, 0.9554], ["O", 0.1592, 0.0853, 0.97], ["O", 0.223, 0.2489, 0.6894], ["O", 0.078, 0.622, 0.9728], ["Ti", 0.5704, 0.6322, 0.9047], ["O", 0.2967, 0.6425, 0.6895], ["O", 0.2489, 0.865, 0.8266], ["Ti", 0.1935, 0.3902, 0.8886], ["Ti", 0.1131, 0.8163, 0.8065], ["O", 0.6719, 0.6843, 0.9602], ["O", 0.4471, 0.0372, 0.6892], ["Ti", 0.1747, 0.1262, 0.9137], ["O", 0.482, 0.7436, 0.9225], ["O", 0.6079, 0.3817, 0.7399], ["Ti", 0.6888, 0.2184, 0.5953], ["Ti", 0.8604, 0.4268, 0.5616], ["O", 0.5425, 0.8297, 0.5545], ["O", 0.246, 0.1063, 0.8076], ["Ti", 0.8909, 0.8782, 0.5619], ["Ti", 0.7681, 0.4458, 0.8677], ["O", 0.3814, 0.8426, 0.7304], ["Ti", 0.1609, 0.2286, 0.7987], ["O", 0.736, 0.6929, 0.6431]]}, "structure_after_r2scan": {"lattice_angstrom": [[11.81, 0.0, 0.0], [0.0, 11.81, 0.0], [0.0, 0.0, 31.252]], "sites_fractional": [["In", 0.019, 0.0233, 0.4961], ["In", 0.2515, 0.2311, 0.4783], ["In", 0.9917, 0.4966, 0.4697], ["In", 0.2611, 0.7436, 0.4642], ["In", 0.4811, 0.0017, 0.4557], ["In", 0.7591, 0.2629, 0.4776], ["In", 0.497, 0.4662, 0.4692], ["In", 0.7453, 0.7637, 0.4698], ["P", 0.1297, 0.3683, 0.4307], ["P", 0.358, 0.1345, 0.417], ["P", 0.1166, 0.882, 0.4314], ["P", 0.3843, 0.6086, 0.423], ["P", 0.6391, 0.3701, 0.4228], ["P", 0.8853, 0.1223, 0.4364], ["P", 0.6288, 0.8855, 0.4203], ["P", 0.8732, 0.6328, 0.4265], ["In", 0.0001, 0.2464, 0.3814], ["In", 0.2379, 0.99, 0.3777], ["In", 0.0036, 0.7569, 0.3801], ["In", 0.2464, 0.4948, 0.3782], ["In", 0.5025, 0.2537, 0.3768], ["In", 0.7626, 0.0118, 0.3788], ["In", 0.5012, 0.7478, 0.3775], ["In", 0.7547, 0.5056, 0.3775], ["P", 0.125, 0.125, 0.3306], ["P", 0.375, 0.375, 0.3306], ["P", 0.125, 0.625, 0.3306], ["P", 0.375, 0.875, 0.3306], ["P", 0.625, 0.125, 0.3306], ["P", 0.875, 0.375, 0.3306], ["P", 0.625, 0.625, 0.3306], ["P", 0.875, 0.875, 0.3306], ["In", 0.0, 0.0, 0.2834], ["In", 0.25, 0.25, 0.2834], ["In", 0.0, 0.5, 0.2834], ["In", 0.25, 0.75, 0.2834], ["In", 0.5, 0.0, 0.2834], ["In", 0.75, 0.25, 0.2834], ["In", 0.5, 0.5, 0.2834], ["In", 0.75, 0.75, 0.2834], ["P", 0.125, 0.375, 0.2362], ["P", 0.375, 0.125, 0.2362], ["P", 0.125, 0.875, 0.2362], ["P", 0.375, 0.625, 0.2362], ["P", 0.625, 0.375, 0.2362], ["P", 0.875, 0.125, 0.2362], ["P", 0.625, 0.875, 0.2362], ["P", 0.875, 0.625, 0.2362], ["In", 0.0, 0.25, 0.1889], ["In", 0.25, 0.0, 0.1889], ["In", 0.0, 0.75, 0.1889], ["In", 0.25, 0.5, 0.1889], ["In", 0.5, 0.25, 0.1889], ["In", 0.75, 0.0, 0.1889], ["In", 0.5, 0.75, 0.1889], ["In", 0.75, 0.5, 0.1889], ["P", 0.125, 0.125, 0.1417], ["P", 0.375, 0.375, 0.1417], ["P", 0.125, 0.625, 0.1417], ["P", 0.375, 0.875, 0.1417], ["P", 0.625, 0.125, 0.1417], ["P", 0.875, 0.375, 0.1417], ["P", 0.625, 0.625, 0.1417], ["P", 0.875, 0.875, 0.1417], ["In", 0.005, 0.9974, 0.0938], ["In", 0.2464, 0.2565, 0.0942], ["In", 0.9916, 0.5017, 0.0922], ["In", 0.2489, 0.75, 0.0933], ["In", 0.4983, 1.0, 0.0978], ["In", 0.7529, 0.2546, 0.0918], ["In", 0.5, 0.4955, 0.0899], ["In", 0.7487, 0.7486, 0.0955], ["P", 0.1175, 0.3718, 0.0432], ["P", 0.3825, 0.131, 0.0517], ["P", 0.1226, 0.8715, 0.0441], ["P", 0.3681, 0.6257, 0.0429], ["P", 0.6266, 0.3665, 0.0393], ["P", 0.8874, 0.1282, 0.0452], ["P", 0.6087, 0.8651, 0.0522], ["P", 0.8525, 0.6151, 0.0469], ["In", 0.0287, 0.2224, 0.992], ["In", 0.2768, 0.9928, 0.0059], ["In", 0.9709, 0.7526, 0.0036], ["In", 0.2072, 0.5319, 0.9991], ["In", 0.5354, 0.1933, 0.9972], ["In", 0.7468, 0.9892, 0.0141], ["In", 0.4983, 0.7459, 0.9932], ["In", 0.7196, 0.5092, 0.9854], ["O", 0.6363, 0.1661, 0.7829], ["O", 0.6108, 0.178, 0.6947], ["O", 0.6142, 0.3568, 0.6364], ["O", 0.0807, 0.1021, 0.6041], ["Ti", 0.5737, 0.9886, 0.8395], ["Ti", 0.9618, 0.0402, 0.7679], ["Ti", 0.4248, 0.1725, 0.905], ["O", 0.5756, 0.5249, 0.6851], ["Ti", 0.6516, 0.6987, 0.8222], ["O", 0.3989, 0.4185, 0.7027], ["O", 0.8896, 0.0656, 0.5491], ["O", 0.8651, 0.1357, 0.9175], ["O", 0.4587, 0.9041, 0.8665], ["O", 0.492, 0.2853, 0.94], ["O", 0.8234, 0.3171, 0.7715], ["O", 0.3564, 0.8935, 0.4791], ["O", 0.1015, 0.2912, 0.8476], ["O", 0.8742, 0.5392, 0.601], ["O", 0.7056, 0.0982, 0.8522], ["O", 0.4594, 0.0486, 0.5217], ["O", 0.8323, 0.8599, 0.9833], ["O", 0.4216, 0.2393, 0.6662], ["Ti", 0.8767, 0.6687, 0.6309], ["Ti", 0.7579, 0.7884, 0.9354], ["O", 0.779, 0.5273, 0.7226], ["O", 0.0333, 0.7141, 0.8388], ["Ti", 0.384, 0.893, 0.5376], ["O", 0.1538, 0.6824, 0.5821], ["O", 0.4109, 0.4883, 0.618], ["Ti", 0.4689, 0.9292, 0.9291], ["O", 0.8895, 0.7048, 0.9339], ["O", 0.5759, 0.6375, 0.5916], ["Ti", 0.9637, 0.5625, 0.9313], ["O", 0.9659, 0.5631, 0.7752], ["O", 0.0061, 0.404, 0.7034], ["O", 0.0796, 0.4859, 0.9053], ["O", 0.6628, 0.3507, 0.8253], ["O", 0.3233, 0.0815, 0.612], ["O", 0.9408, 0.7775, 0.5975], ["Ti", 0.3223, 0.2885, 0.7186], ["O", 0.7069, 0.4115, 0.5689], ["Ti", 0.488, 0.2055, 0.5304], ["O", 0.6513, 0.2163, 0.5293], ["Ti", 0.4287, 0.4312, 0.9378], ["O", 0.3699, 0.8739, 0.9727], ["O", 0.6013, 0.6851, 0.4921], ["O", 0.1485, 0.1309, 0.5195], ["O", 0.1188, 0.8923, 0.64], ["O", 0.0324, 0.9004, 0.5446], ["O", 0.5201, 0.6401, 0.8412], ["O", 0.4505, 0.4247, 0.7994], ["Ti", 0.4288, 0.5534, 0.6716], ["O", 0.5123, 0.5239, 0.9675], ["O", 0.7246, 0.8683, 0.5942], ["Ti", 0.727, 0.4304, 0.7688], ["O", 0.3278, 0.629, 0.7905], ["O", 0.7666, 0.9246, 0.9039], ["O", 0.4541, 0.2889, 0.4836], ["Ti", 0.9157, 0.1478, 0.5985], ["O", 0.4641, 0.0233, 0.8006], ["O", 0.6809, 0.4806, 0.9112], ["O", 0.6399, 0.862, 0.8149], ["O", 0.282, 0.25, 0.9062], ["O", 0.0125, 0.9971, 0.7153], ["O", 0.064, 0.2556, 0.9262], ["Ti", 0.4912, 0.8831, 0.7006], ["Ti", 0.5498, 0.3292, 0.6882], ["O", 0.5969, 0.8833, 0.9521], ["O", 0.8405, 0.3069, 0.8647], ["Ti", 0.5226, 0.2879, 0.8021], ["O", 0.2182, 0.2979, 0.606], ["O", 0.2643, 0.4622, 0.8537], ["O", 0.0436, 0.1893, 0.7578], ["Ti", 0.7405, 0.8575, 0.7614], ["Ti", 0.9649, 0.193, 0.8796], ["O", 0.5534, 0.0593, 0.8983], ["O", 0.7404, 0.546, 0.8154], ["O", 0.9613, 0.6389, 0.6789], ["Ti", 0.0505, 0.2568, 0.7024], ["O", 0.031, 0.9414, 0.8013], ["O", 0.5459, 0.1403, 0.5986], ["Ti", 0.3897, 0.5331, 0.8302], ["Ti", 0.3317, 0.3737, 0.5807], ["O", 0.6885, 0.7105, 0.8821], ["O", 0.9028, 0.9898, 0.6264], ["O", 0.5332, 0.7329, 0.6768], ["O", 0.7737, 0.7797, 0.7154], ["O", 0.8524, 0.4014, 0.4999], ["O", 0.8246, 0.8562, 0.5155], ["O", 0.3624, 0.7219, 0.5249], ["Ti", 0.2883, 0.7095, 0.744], ["O", 0.2375, 0.325, 0.7669], ["O", 0.9144, 0.1436, 0.8216], ["O", 0.9737, 0.178, 0.6641], ["Ti", 0.1175, 0.8333, 0.5864], ["Ti", 0.6075, 0.7989, 0.6168], ["O", 0.6764, 0.1066, 0.97], ["O", 0.607, 0.9415, 0.734], ["O", 0.8171, 0.9905, 0.7642], ["Ti", 0.0279, 0.0089, 0.6571], ["Ti", 0.1502, 0.5743, 0.5419], ["O", 0.8801, 0.4649, 0.9593], ["O", 0.0699, 0.0742, 0.8809], ["Ti", 0.937, 0.5343, 0.7191], ["O", 0.1428, 0.7558, 0.7546], ["O", 0.9305, 0.2966, 0.5784], ["Ti", 0.5531, 0.1003, 0.7386], ["O", 0.3223, 0.2358, 0.5428], ["Ti", 0.5092, 0.6804, 0.5368], ["O", 0.2545, 0.8991, 0.5652], ["Ti", 0.3302, 0.9897, 0.8329], ["Ti", 0.5712, 0.4762, 0.5864], ["Ti", 0.2113, 0.1545, 0.5809], ["O", 0.4655, 0.2236, 0.8494], ["O", 0.1387, 0.629, 0.4888], ["O", 0.8885, 0.5454, 0.8717], ["O", 0.8162, 0.7507, 0.8021], ["O", 0.77, 0.1761, 0.6169], ["Ti", 0.7741, 0.2155, 0.8177], ["O", 0.2649, 0.4679, 0.5437], ["O", 0.6227, 0.6854, 0.76], ["Ti", 0.4507, 0.0939, 0.6426], ["O", 0.4403, 0.2195, 0.7518], ["Ti", 0.6647, 0.6573, 0.7043], ["O", 0.4592, 0.4974, 0.8877], ["O", 0.5267, 0.9247, 0.6419], ["O", 0.4909, 0.3331, 0.571], ["O", 0.275, 0.4445, 0.9465], ["Ti", 0.7248, 0.0658, 0.9127], ["O", 0.0156, 0.4982, 0.5382], ["O", 0.3079, 0.0456, 0.8895], ["O", 0.5059, 0.5167, 0.5328], ["Ti", 0.9093, 0.6366, 0.8214], ["O", 0.4225, 0.0802, 0.9566], ["O", 0.1551, 0.0909, 0.9715], ["O", 0.1988, 0.2329, 0.6903], ["O", 0.0718, 0.6229, 0.9736], ["Ti", 0.5622, 0.6226, 0.9072], ["O", 0.3105, 0.6305, 0.6946], ["O", 0.2505, 0.8629, 0.8255], ["Ti", 0.1816, 0.3858, 0.8915], ["Ti", 0.1131, 0.8142, 0.8065], ["O", 0.6632, 0.6739, 0.9633], ["O", 0.4318, 0.0325, 0.7005], ["Ti", 0.1785, 0.1248, 0.915], ["O", 0.4645, 0.7226, 0.9244], ["O", 0.6063, 0.37, 0.743], ["Ti", 0.6577, 0.2475, 0.5927], ["Ti", 0.8754, 0.4267, 0.5601], ["O", 0.5143, 0.8291, 0.5645], ["O", 0.2414, 0.1041, 0.8085], ["Ti", 0.8656, 0.9022, 0.5675], ["Ti", 0.7637, 0.4467, 0.8665], ["O", 0.381, 0.8282, 0.7356], ["Ti", 0.1563, 0.2281, 0.7985], ["O", 0.7286, 0.6922, 0.6455]]}, "definitions": "The barrier for holes is the channel's valence edge less the insulator's, and that for electrons is the insulator's conduction edge less the channel's. By our own rule, the glass's valence edge passes over one filled level for every 20 anions, which in oxides usually puts it 0.2 to 0.7 eV under the highest, and with nitrogen can put it further. Its conduction edge passes over up to as many empty levels that are spread over fewer than ten atoms.", "run_times": ["r²SCAN and HSE06 on the channel's crystal in our DFT code (8 atoms): 28 s on 16 vCPUs (AMD EPYC).", "melt, quench and vibrations of the glass with PET-MAD, 6 runs (105 atoms): 1,273 to 3,228 s each on 4 vCPUs (AMD EPYC, Intel Xeon).", "r²SCAN relaxation of the glass in our DFT code, 6 runs (105 atoms): 143 to 1,404 s each on 16 vCPUs (AMD EPYC, Intel Xeon).", "levels of the glass in our DFT code, once with HSE06 and twice with dielectric-dependent PBE0, 6 runs (105 atoms): 282 to 732 s each on 16 vCPUs (AMD EPYC).", "melt and quench of the insulator on the channel with PET-MAD, 10 runs (244 atoms): 1,035 to 1,483 s each on 16 vCPUs (AMD EPYC).", "r²SCAN relaxation of the stack in our DFT code, 10 runs (244 atoms): 251 to 513 s each on 16 vCPUs (AMD EPYC, Intel Xeon)."]}